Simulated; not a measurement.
{"formula": "Nb2Se3S", "space_group": "P-6m2", "property": "magnetic moments under pressure", "method": {"name": "r²SCAN+rVV10, from cells of slightly less and more volume with the shape and atoms relaxed, at 0 K", "program": "dft", "known_error": "In our tests of r²SCAN on three strongly magnetic metals, the net moment's fall with pressure was within 12% of the measured one in two of them, but three times too small in YFe₂, and in 29 crystals whose d ln m/d ln V was 1 or more, another meta-GGA found no magnetic order in half, and typically differed by a factor of two in the rest."}, "notes": ["Its molecules, chains or layers are only weakly bound to one another, so the modulus, and any slope per GPa, is rough.", "The remaining notes are on the crystal's structure and ground state.", "r²SCAN+rVV10 can give a metal moments that are too large, or that the real one lacks, and can choose the wrong order."], "caution": "The crystal's structure or ground state is in some doubt; see the notes after the results.", "structure": {"cell": {"a": 3.438, "c": 25.653}, "sites": [["Nb", "1a", 0, 0, 0], ["Nb", "1b", 0, 0, 0.5], ["Nb", "2h", "1/3", "2/3", 0.2456], ["Se", "2g", 0, 0, 0.1802], ["Se", "2g", 0, 0, 0.3111], ["Se", "2h", "1/3", "2/3", 0.4345], ["S", "2h", "1/3", "2/3", 0.0597]], "relaxed_in": "r²SCAN+rVV10", "starting_structure": "a calculated one from the Alexandria database"}, "values": {"log_moment_slope_with_log_volume": 0.93, "hydrostatic_bulk_modulus_GPa": 36.6}, "ground_state": {"method": "r²SCAN+rVV10", "program": "dft", "energy_above_hull_meV_per_atom": 14, "magnetic_order": "ferromagnetic", "kind_of_order_is_decided_in_this_method": false}, "notes_on_the_results": {"notes": ["With 2% less and more volume (steps of 0.02 in ln V), and the shape and atoms relaxed, in the same magnetic order, the pressure changes by +0.81 and −0.65 GPa, which is a bulk modulus of 36.6 GPa. Each 1% of volume changes a by 0.15% and c by 0.71%.", "The integral of the spin density's size, which is 0.32 μB per atom, changes by −1.99% when squeezed and by +1.72% when stretched, so d ln m/d ln V is 0.93. The net moment changes by −0.030 and +0.025 μB per formula unit.", "The remaining notes are on the crystal's structure and ground state.", "The crystal's relaxation began in space group P3m1 with 12 atoms in the primitive cell, and ended within 0.03 Å of the higher symmetry of space group P-6m2.", "Another structure of this formula, one from OQMD in space group P3m1, lies 7 meV per atom below the crystal.", "The magnetic order is undecided, since the lowest states are too close to rank with confidence."]}, "run_times": {"this_property": ["r²SCAN+rVV10 relaxation in a fixed cell, 7 runs (12 atoms, 392 k-points, spin-polarised): from 16 s (1 step) to 1.9 min (4 steps) on 16 vCPUs, summing to 8.0 min."]}}